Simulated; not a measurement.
{"formula": "V2RhGa", "space_group": "Pmmn", "property": "relaxed structure and formation energy", "method": {"name": "r²SCAN", "program": "dft", "known_error": "On magnetic metals in our tests, it missed measured formation enthalpies by 0.08 eV per atom and volumes by 2% on average. Its competing phases and elements may have used any of our builds. Put on one zero, their energies agreed within 0.13 meV per atom in nine of ten, but about one magnetic run in fifty ended in another state."}, "notes": ["A learned potential took the relaxation's first steps, and DFT finished it. No distortion of lower symmetry was looked for, except any that an order of spins or orbitals brings, so the crystal may be unstable against one.", "The hull is built from a list of measured and predicted phases of these elements, in the same method. Most of those were relaxed by a learned potential and then loosely by DFT, which in a few left the potential's cell as it was.", "In our tests the cohesive energies of 22 transition metals missed by 0.4 eV per atom on average, and a compound carries its elements' errors in proportion.", "The states at the Fermi level are averaged over about 0.1 eV.", "The formation energy is relative to bcc V, fcc Rh and α-Ga.", "Our list of phases has no other structure of this formula, so none was compared.", "r²SCAN can give a metal moments that are too large, or that the real one lacks, and can choose the wrong order."], "caution": "Some of these results are doubtful; see the notes after them.", "values": {"formation_energy_eV_per_atom": -0.424, "energy_above_hull_meV_per_atom": 48, "cohesive_energy_eV_per_atom": 4.83, "band_gap_eV": 0.0, "states_at_fermi_level_per_eV_per_atom": 0.46, "unenhanced_sommerfeld_coefficient_mJ_per_K2_per_mol_of_atoms": 1.07, "density_g_per_cm3": 8.3, "volume_Å3_per_atom": 13.73, "magnetic_order": "antiferromagnetic", "kind_of_order_is_decided_in_this_method": true, "net_moment_μB_per_formula_unit": 0.0, "dimensions_of_bonding": 3, "is_polar": false, "nearest_neighbours_Å": {"V–V": 2.5, "Rh–Ga": 2.56}, "neighbours": {"V": "4 V (1 at 2.50, 1 at 2.63 and 2 at 2.64 Å), 4 Rh (2 at 2.71, 1 at 2.76 and 1 at 2.80 Å) and 4 Ga (2 at 2.73, 1 at 2.74 and 1 at 2.76 Å) [anticuboctahedron]", "Rh": "4 Ga (2 at 2.56 and 2 at 2.64 Å) and 8 V (4 at 2.71, 2 at 2.76 and 2 at 2.80 Å) [anticuboctahedron]", "Ga": "4 Rh (2 at 2.56 and 2 at 2.64 Å) and 8 V (4 at 2.73, 2 at 2.74 and 2 at 2.76 Å) [anticuboctahedron]"}, "shortest_distances_of_other_pairs_Å": {"Rh–Rh": 3.66, "Ga–Ga": 3.69}, "lowest_mixture_of_other_formulas": [{"formula": "V5RhGa2", "space_group": "P-4m2", "share_of_atoms": 0.667, "formation_energy_eV_per_atom": -0.398, "structure_is_by_analogy": true}, {"formula": "Rh2VGa", "space_group": "I4/mmm", "share_of_atoms": 0.333, "formation_energy_eV_per_atom": -0.622, "structure_is_from": "OQMD"}], "energy_above_that_mixture_meV_per_atom": 48}, "structure": {"origin_choice": 2, "cell": {"a": 4.383, "b": 5.121, "c": 4.892}, "sites": [["V", "4e", 0.25, 0.5063, 0.1508], ["Rh", "2a", 0.25, 0.25, 0.6461], ["Ga", "2b", 0.25, 0.75, 0.653]], "relaxed_in": "r²SCAN", "before_relaxation": {"source": "a calculated one from the Alexandria database", "space_group": "Pmmn", "origin_choice": 2, "cell": {"a": 4.404, "b": 5.087, "c": 4.914}, "sites": [["V", "4e", 0.25, 0.5103, 0.1505], ["Rh", "2a", 0.25, 0.25, 0.6452], ["Ga", "2b", 0.25, 0.75, 0.6562]]}}, "notes_on_the_results": {"notes": ["In its magnetic order, a distortion shifts atoms by up to 0.01 Å, which is averaged out in the structure that is given."]}, "run_times": {"relaxation_and_ground_state": ["The learned potential PET-OMat, first guess at the structure, which DFT may not use (8 atoms): 15 s on 4 vCPUs (Intel Xeon).", "r²SCAN single point, 9 runs (8 atoms): from 14 s (420 k-points, light settings) to 98 s (420 k-points, spin-polarised, light settings) on 4 vCPUs (Intel Xeon), summing to 4.5 min.", "r²SCAN single point, 16 runs: from 7 s (16 atoms, 210 k-points, spin-polarised, light settings) to 1.7 min (16 atoms, 392 k-points, spin-polarised) on 16 vCPUs, summing to 6.7 min.", "r²SCAN relaxation, 4 runs (7 steps): from 11 s (8 atoms, 336 k-points) to 51 s (16 atoms, 180 k-points, spin-polarised) on 16 vCPUs, summing to 94 s.", "r²SCAN single point with band energies (16 atoms, 392 k-points, bands at 306 k-points, spin-polarised): 1.8 min on 16 vCPUs (Intel Xeon).", "Together these used 3.0 vCPU-hours."]}}